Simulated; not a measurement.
{"formula": "TaFe2Pd9", "space_group": "P4/mmm", "property": "magnetic ground state among collinear orders", "method": {"name": "r²SCAN", "program": "dft", "known_error": "On metals of V to Ni other than oxides and halides in our tests, it told rightly whether a magnet has a net moment or is an antiferromagnet in 82 of 96, made strong magnets' net moments 14% too large on average, and gave moments to 13 of 22 that have no magnetic order. Its competing phases and elements may have used any of our builds. Put on one zero, their energies agreed within 0.13 meV per atom in nine of ten, but about one magnetic run in fifty ended in another state."}, "notes": ["The moments are spins alone, and a site's is that within a sphere whose radius is about 0.4 of its atom's shortest bond.", "A label such as Pd2 counts that element's sites, in the structure's order.", "The values with spin–orbit coupling rest on a further run, with no atom moved and the spins started along c. All the others leave it out.", "r²SCAN puts the magnetic metals Cr, Fe and Co too low in energy beside many of their compounds, so one that has been made can seem unstable, most of all where that element is among its competing phases.", "Plain r²SCAN's moments in the antiferromagnetic metals that we tested were about right where the measured ones are large, but 1 to 2 μB too high where those are about 2 μB or less. Plain r²SCAN also gives moments, small or large, to many metals that have no magnetic order."], "caution": "Some of these results are doubtful; see the notes after them.", "structure": {"cell": {"a": 3.886, "c": 11.681}, "sites": [["Ta", "1a", 0, 0, 0], ["Fe", "2g", 0, 0, 0.3411], ["Pd", "1c", 0.5, 0.5, 0], ["Pd", "2e", 0, 0.5, 0.5], ["Pd", "2h", 0.5, 0.5, 0.3326], ["Pd", "4i", 0, 0.5, 0.1656]], "relaxed_in": "r²SCAN", "starting_structure": "a guess, made by putting other elements into a known structure and scaling its cell"}, "values": {"magnetic_order": "antiferromagnetic", "kind_of_order_is_decided_in_this_method": true, "net_moment_μB_per_formula_unit": 0.0, "site_moments_μB": {"Fe": [3.64, -3.64], "Pd2": [0.21, -0.21, 0.0], "Pd4": [0.04, -0.04, 0.0]}, "with_spin_orbit": {"sizes_of_spin_moments_μB": {"Fe": 3.63, "Pd": {"from": 0.0, "to": 0.21}}}, "without_it_on_the_same_k_points": {"sizes_of_spin_moments_μB": {"Fe": 3.63, "Pd": {"from": 0.0, "to": 0.21}}}, "list_of_orders": [{"order": "the ground state's order (spins opposed in none of the Fe–Fe pairs at 3.72 Å, half at 3.89 Å and none at 7.94 Å)", "energy_meV_per_magnetic_atom": -34}, {"order": "spins opposed in none of the Fe–Fe pairs at 3.72 Å, half at 3.89 Å and all at 7.94 Å", "energy_meV_per_magnetic_atom": -28}, {"order": "spins opposed in all of the Fe–Fe pairs at 3.72 Å, none at 3.89 Å and none at 7.94 Å", "energy_meV_per_magnetic_atom": -22}, {"order": "spins opposed in all of the Fe–Fe pairs at 3.72 Å, half at 3.89 Å and none at 7.94 Å", "energy_meV_per_magnetic_atom": -17.3}, {"order": "parallel spins", "energy_meV_per_magnetic_atom": 0}]}, "ground_state": {"method": "r²SCAN", "program": "dft", "energy_above_hull_meV_per_atom": 3}, "notes_on_the_results": {"notes": ["By their coarse meshes of k-points, the list's energies can be several meV off.", "Spins are parallel out to 3.71 Å, and opposed in half of the Fe–Fe pairs at 3.89 Å and in half at 5.37 Å. The spins form alternating (100) layers, 3.9 Å apart.", "This is the lowest state found from 14 collinear starts. The list's distances and energies, per Fe, are from rougher runs with fewer k-points, on the structure relaxed from parallel spins. With the two compared states relaxed and with the full k-points, this state lies 37 meV per Fe below parallel spins. The list leaves out further states, from −10.8 up.", "In its magnetic order, a distortion strains the crystal by up to 0.3%, which is averaged out in the structure that is given."]}}